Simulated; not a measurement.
{"formula": "K6MgO4", "space_group": "P6_3mc", "property": "electronic permittivity and Born charges", "method": {"name": "HSE06 perturbation theory, with the ions held, on the structure from r²SCAN", "program": "dft", "known_error": "In our tests of HSE06 on 19 crystals without moments, the electronic permittivity was typically 2% from the measured one, and at worst 35% too low."}, "notes": ["The indices and the reflectance, at normal incidence, hold well below the gap and above the vibrations, and the polarisability is by Clausius and Mossotti's relation. A single permittivity is a mean over directions, and the single index and the reflectance follow from the mean electronic permittivity. The principal indices are listed lowest first, and the birefringence is their spread.", "Tensors have x along a and y in the plane of a and b, and a Born tensor is that of the atom at its site's listed position, with a row for each direction of the field. An element's sites are numbered in the structure's order.", "The structure's stability wasn't tested in HSE06.", "The remaining notes are on the crystal's structure and ground state.", "The gap in r²SCAN is typically 20 to 30% too narrow, by our tests."], "structure": {"cell": {"a": 8.451, "c": 6.571}, "sites": [["K", "6c", 0.1444, 0.8556, 0], ["K", "6c", 0.4645, 0.5355, 0.322], ["Mg", "2b", "1/3", "2/3", 0.717], ["O", "2b", "1/3", "2/3", 0.0219], ["O", "6c", 0.2016, 0.7984, 0.6172]], "relaxed_in": "r²SCAN", "starting_structure": "a calculated one from the Materials Project"}, "values": {"electronic_permittivity": 2.77, "refractive_index": 1.66, "principal_refractive_indices": [1.661, 1.661, 1.671], "birefringence": 0.01, "reflectance_below_the_gap": 0.062, "electronic_polarisability_Å3_per_formula_unit": 18.0, "electronic_permittivity_tensor": [[2.76, 0, 0], [0, 2.76, 0], [0, 0, 2.79]], "born_charges_e": [{"site": "K1", "mean": 1.07, "tensor": [[1.05, 0.05, -0.04], [0.05, 1.11, 0.03], [-0.05, 0.03, 1.05]]}, {"site": "K2", "mean": 1.07, "tensor": [[1.08, -0.11, -0.04], [-0.11, 0.96, 0.03], [-0.06, 0.03, 1.16]]}, {"site": "Mg", "mean": 1.65, "tensor": [[1.68, 0, 0], [0, 1.68, 0], [0, 0, 1.61]]}, {"site": "O1", "mean": -2.0, "tensor": [[-1.9, 0, 0], [0, -1.9, 0], [0, 0, -2.19]]}, {"site": "O2", "mean": -2.03, "tensor": [[-2.03, -0.01, -0.09], [-0.01, -2.04, 0.05], [-0.07, 0.04, -2.02]]}]}, "ground_state": {"method": "r²SCAN", "program": "dft", "energy_above_hull_meV_per_atom": 0, "magnetic_order": "none"}, "run_times": {"this_property": ["HSE06 single point (22 atoms, 3×3×3 k-mesh): 30 s on 16 vCPUs (AMD EPYC).", "HSE06 DFPT permittivity and Born charges with their ground state (22 atoms, 3×3×3 k-mesh, further k-points of its own for the field's response): 76 s on 32 vCPUs (AMD EPYC).", "Together these used 49 vCPU-minutes."]}}